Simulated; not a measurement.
{"formula": "MnSnS2", "space_group": "R-3m", "property": "magnetocrystalline anisotropy and orbital moments", "method": {"name": "r²SCAN with spin–orbit coupling, in the projected form, by second variation, summed by tetrahedra", "program": "dft", "known_error": "On 20 ferromagnetic metals in our tests, given their measured structures and orders, it had the measured easy direction for 16 and the anisotropy constant within a factor of two for 10, but another order can reverse its sign. r²SCAN has no unique form for spins that can tilt. On 60 random magnets with small cells, in the DFT code but with smearing, older PAW data and coarser k-meshes, the spin–orbit part in its multicollinear form, which we trust less, differed from the projected form's by a median of 21%, and had the other sign for 6. In the projected form, second variation came within 10% of self-consistent runs for 56 of the 58 of those that had both."}, "notes": ["The anisotropy is for 0 K, and includes the dipolar energy. We haven't tested the orbital moments against measurements.", "The remaining notes are on the crystal's structure and ground state.", "Without a U, r²SCAN can turn an insulating sulfide or selenide with moments into a metal, as r²SCAN did GaV₄S₈ in our tests, though most such metals had no gap in HSE06 either.", "r²SCAN can give a metal moments that are too large, or that the real one lacks, and can choose the wrong order."], "structure": {"cell": {"a": 3.46, "c": 24.651}, "sites": [["Mn", "3a", 0, 0, 0], ["Sn", "3b", 0, 0, 0.5], ["S", "6c", 0, 0, 0.3877]], "relaxed_in": "r²SCAN", "starting_structure": "a calculated one from the Alexandria database"}, "values": {"anisotropy_constant_MJ_per_m3": -0.14, "anisotropy_energy_meV_per_magnetic_atom": -0.077, "easy_plane_at_right_angles_to": "c", "direction_is_clear_of_the_k_point_error": true, "field_that_turns_it_out_of_the_plane_T": 0.71, "spin_magnetisation_T": 0.51, "orbital_moments_μB": {"spins along c": {"Mn": 0.002}, "spins along a": {"Mn": 0.002}}}, "ground_state": {"method": "r²SCAN", "program": "dft", "energy_above_hull_meV_per_atom": 195, "magnetic_order": "ferromagnetic"}, "notes_on_the_results": {"notes": ["Spin–orbit coupling is added to the collinear state by second variation. In r²SCAN the spin moments within atomic spheres are Mn 3.62, S −0.07 μB.", "The spins lie in the plane at right angles to c. Along c they cost 0.077 meV per magnetic atom more, so K = −0.144 MJ/m³, to within about 0.017 from the k-points and how they are summed.", "In meV per magnetic atom, the energy along a less that along c is made of +0.028 from spin–orbit coupling in second variation with smearing, −0.013 from removing the smearing and −0.092 from the dipolar fields between the atoms (without a sample's shape). Half the change in each element's spin–orbit energy is Mn +0.036, Sn −0.010, S −0.002. That splits what two elements cause together equally between them, and would add up to the first part if second order were exact.", "Orbital moments are means over a site's atoms, projected on orthogonalised (Löwdin) atomic orbitals, in second variation, and positive where parallel to the atom's spin.", "As a magnet it has no easy axis, and so no magnetic hardness.", "The dipolar part is summed over the spin density of the run without spin–orbit coupling. It leaves out each atom's field on itself, taking an atom to be all the points that lie nearest to it. With touching spheres as the atoms, it would be −0.091 meV per magnetic atom, in place of −0.092.", "In its projected form, r²SCAN sees the spin density only along the direction that is being tested, so a tilt of the spins away from that direction has no exchange field.", "The finest k-mesh has 5,400 points. The directions' energies are summed on it by tetrahedra, which have no smearing but converge more slowly with the k-mesh. The density, the spin and orbital moments and the elements' shares have a Gaussian smearing of 0.1 eV. The PAW data and the cutoff, of 528 eV, are the defaults of the DFT code."]}, "run_times": {"this_property": ["r²SCAN single point (4 atoms, 675 k-points, spin-polarised): 9 s on 4 vCPUs (Intel Xeon).", "NumPy and SciPy, dipolar sum over the spin density: 1 s on 4 vCPUs (Intel Xeon).", "r²SCAN single point with force-theorem magnetic anisotropy, continued from the converged state (4 atoms, 675 k-points, 5,400-point k-mesh for the non-self-consistent bands, spin-polarised): 59 s on 4 vCPUs (Intel Xeon).", "Together these used 4.6 vCPU-minutes."]}}